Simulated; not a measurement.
{"formula": "SrRuSbO6", "space_group": "P312", "property": "refractive index and optical absorption", "method": {"name": "r²SCAN by independent particles, moved to HSE06's gap, without excitons, local fields, phonons or spin–orbit coupling", "program": "dft", "known_error": "We have no test on magnets, and in our tests on 54 other crystals with direct gaps over 1.2 eV, it missed the refractive index measured below the gap by 3% on average."}, "notes": ["In a magnet one shift for all transitions is crude, and those within an ion's own shell, which colour many such crystals, are missing. Its magnetic order, with its orbitals, has less symmetry than the given structure, and so adds to any difference between polarisations. Domains, or warmth, would average that part out. If p, d or f levels of Sb form a band edge, spin–orbit coupling mixes them, which can brighten a weak or forbidden transition, though not one that parity forbids, and can shrink the spread between polarisations.", "Spin–orbit coupling, which is left out, may change the gap and this spectrum.", "The onsets share the error of HSE06's gap. In our one test on a magnet of a 4d or 5d metal HSE06's gap was about 2 eV wider than the measured one, and in 44 magnetic insulators of 3d metals it missed by 0.7 eV on average.", "The remaining notes are on the crystal's structure and ground state.", "The magnetic orders were compared without spin–orbit coupling, which is strong on Ru, and can change which is lowest.", "r²SCAN can choose the wrong magnetic order, or give one to a crystal that really has none."], "caution": "Some of these results are doubtful; see the notes after them.", "values": {"refractive_index_at_long_wavelengths": 2.11, "electronic_permittivity": 4.44, "refractive_index_at_589_nm": 2.23, "refractive_index_at_589_nm_by_polarisation": {"across c": 2.31, "along c": 2.07}, "birefringence_at_long_wavelengths": 0.197, "birefringence_at_589_nm": 0.274, "abbe_number": null, "onset_of_direct_absorption_at_1_per_μm_eV": 2.69, "onset_above_band_gap_eV": 0.07, "onset_of_direct_absorption_at_10_per_μm_eV": 2.96, "direct_absorption_at_589_nm_per_μm": 0, "efficiency_of_an_ideal_solar_cell_0.5_μm_thick_by_direct_absorption_percent": 8.3}, "structure": {"cell": {"a": 5.244, "c": 5.373}, "sites": [["Sr", "1a", 0, 0, 0], ["Ru", "1d", "1/3", "2/3", 0.5], ["Sb", "1f", "2/3", "1/3", 0.5], ["O", "6l", 0.0053, 0.3781, 0.7024]], "relaxed_in": "r²SCAN", "starting_structure": "a calculated one from the Alexandria database"}, "ground_state": {"method": "r²SCAN", "program": "dft", "energy_above_hull_meV_per_atom": 22, "magnetic_order": "antiferromagnetic"}, "notes_on_the_results": {"notes": ["Every transition is moved up by 1.32 eV, which makes the least direct gap 2.68 eV, as in HSE06. The band gap in HSE06 is 2.62 eV, and without phonons nothing is absorbed between the two.", "The transition across r²SCAN's least direct gap is weak: its Kane energy 2|p|²/m is 0.02 eV, as a mean over polarisations (0.03 across c and 0.00 along c). No transition at that point up to 3.0 eV higher has a mean Kane energy of 1 eV.", "Some polarisation reaches 1 per μm at 2.68 eV, and at 2.91 eV all of them do, a spread of 0.23 eV. By axis, it is first reached at 2.68 eV across c and 2.90 eV along c.", "Up to 10 eV, the mean ε₂, smoothed, has peaks of 2.5 at 3.2 eV, 3.7 at 4.2 eV and 5.5 at 7.5 eV.", "The mean index rises by 0.1509 from 656 to 486 nm, for an Abbe number of 8.2, which doesn't count, since the crystal absorbs at or near those wavelengths.", "Sunlight (AM1.5G) offers 4.8 mA/cm² above the band gap of 2.62 eV, of which a film 500 nm thick on a mirror, with no reflection at its front, absorbs 3.9 by direct transitions. With only the radiative loss of a perfect absorber with that gap, a film's efficiency would be 8.3%.", "The order of its spins splits polarisations that the given structure makes alike, so the spread of the onsets is unsure, and the birefringence may owe something to that order.", "The remaining notes are on the crystal's structure and ground state.", "A non-collinear magnetic order, of which none was calculated, is likely to be lower.", "Without a U, the gap in r²SCAN of a compound with moments on an open d shell can be several times too narrow."]}, "run_times": {"this_property": ["HSE06 single point with band energies (18 atoms, 36 k-points, bands at 6 k-points, spin-polarised): 92 s on 16 vCPUs (AMD EPYC).", "r²SCAN single point with independent-particle optics, 2 runs (18 atoms, 144 k-points, spin-polarised): 41 s (1 k-point for the optics, 44 empty bands) and 16 min (75 empty bands) on 16 vCPUs (AMD EPYC).", "Together these used 4.9 vCPU-hours."]}}